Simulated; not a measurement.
{"formula": "V4Si4O13", "space_group": "P-1", "property": "Bader charges", "method": {"name": "r²SCAN+U (U = 1 eV on V), with Bader's analysis of the density", "program": "our DFT code", "known_error": "In our tests on over 100 crystals, our DFT code's and VASP's mean charges of an element differed by 0.01 e in the median, and by about 0.3 e at most, in perchlorates, where our DFT code's match a calculation with all the electrons."}, "notes": ["Sites are numbered by element in the order of the structure's list, and are given only where an element's atoms differ by 0.05 e or more.", "A Bader charge is not an oxidation state: in a salt it's usually smaller, and in an alloy it also counts how the atoms share the space.", "Our own script averages the atoms' charges, and gives any maximum of the density on a bond between two like atoms of a non-metal or metalloid to those atoms.", "The remaining notes are on the crystal's structure and ground state.", "In our tests on oxides, the gap in r²SCAN with a U missed measured ones by 0.5 eV on average, and was about as often too wide as too narrow.", "r²SCAN+U can choose the wrong magnetic order, or give one to a crystal that really has none."], "values": {"mean_charges_e": {"V": 1.78, "Si": 3.32, "O": -1.57}, "charges_of_unlike_sites_e": {"V1": 1.64, "V2": 1.98, "V3": 1.92, "V4": 1.58, "O1": -1.52, "O2": -1.69, "O3": -1.54, "O4": -1.58, "O5": -1.45, "O6": -1.55, "O7": -1.53, "O8": -1.52, "O9": -1.7, "O10": -1.57, "O11": -1.57, "O12": -1.68, "O13": -1.5}, "mean_basin_volumes_Å3": {"V": 9.7, "Si": 2.8, "O": 14.4}}, "structure": {"cell": {"a": 6.806, "b": 7.714, "c": 9.962, "alpha": 68.47, "beta": 80.29, "gamma": 77.39}, "sites": [["V", "2i", 0.0787, 0.1952, 0.4881], ["V", "2i", 0.0703, 0.5506, 0.1263], ["V", "2i", 0.4183, 0.8035, 0.5105], ["V", "2i", 0.4188, 0.4589, 0.8799], ["Si", "2i", 0.118, 0.8534, 0.7899], ["Si", "2i", 0.2319, 0.8403, 0.2217], ["Si", "2i", 0.2321, 0.4186, 0.6682], ["Si", "2i", 0.432, 0.149, 0.2074], ["O", "2i", 0.001, 0.534, 0.6516], ["O", "2i", 0.021, 0.9745, 0.1687], ["O", "2i", 0.0746, 0.643, 0.8942], ["O", "2i", 0.1262, 0.8947, 0.6162], ["O", "2i", 0.206, 0.317, 0.8476], ["O", "2i", 0.2167, 0.7634, 0.3969], ["O", "2i", 0.2816, 0.6857, 0.1426], ["O", "2i", 0.3054, 0.2717, 0.5796], ["O", "2i", 0.3334, 0.8496, 0.8313], ["O", "2i", 0.3383, 0.364, 0.1108], ["O", "2i", 0.3795, 0.1011, 0.3829], ["O", "2i", 0.3948, -0.0172, 0.1598], ["O", "2i", 0.3994, 0.5531, 0.6537]], "relaxed_in": "r²SCAN+U (U = 1 eV on V)", "starting_structure": "a calculated one from the Materials Project"}, "ground_state": {"method": "r²SCAN+U", "program": "our DFT code", "energy_above_hull_meV_per_atom": 78, "magnetic_order": "antiferromagnetic"}, "run_times": {"this_property": ["Our DFT code, r²SCAN+U single point with Bader charges (84 atoms, 112 k-points, spin-polarised): 15 min on 32 vCPUs (AMD EPYC)."]}}